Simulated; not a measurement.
{"formula": "YMn6Ge6", "space_group": "P6/mmm", "property": "vacancy", "of": {"defect": "Mn vacancy", "charge": 0}, "method": {"name": "r²SCAN supercell, relaxed in a fixed cell", "program": "dft", "known_error": "In 25 pure metals the vacancy's energy was 0.3 eV from the measured one on average and up to 1.1 eV off; no alloy or metallic compound was checked, and of magnetic compounds only two oxides, whose O vacancies were 0.3 and 0.9 eV too high."}, "notes": ["It is in an antiferromagnetic supercell of 104 atoms that repeats every 10.4 Å.", "In the compound the chemical potential of Mn is at most its element's, and wherever it is lower, the vacancy costs less by as much.", "The remaining notes are on the crystal's structure and ground state.", "r²SCAN can give a metal moments that are too large, or that the real one lacks, and can choose the wrong order."], "structure": {"cell": {"a": 5.183, "c": 8.145}, "sites": [["Y", "1a", 0, 0, 0], ["Mn", "6i", 0.5, 0, 0.2517], ["Ge", "2c", "1/3", "2/3", 0], ["Ge", "2d", "1/3", "2/3", 0.5], ["Ge", "2e", 0, 0, 0.3448]], "relaxed_in": "r²SCAN", "starting_structure": "a calculated one from the Materials Project"}, "values": {"formation_energy_with_its_atom_put_in_its_element_eV": 1.56, "the_same_with_no_atom_moved_eV": 1.67, "element_as": "antiferromagnetic δ-Mn (space group Im-3m, lower in r²SCAN than its usual form)", "change_of_net_moment_muB": 0.2}, "ground_state": {"method": "r²SCAN", "program": "dft", "energy_above_hull_meV_per_atom": 36, "magnetic_order": "antiferromagnetic"}, "notes_on_the_results": {"notes": ["Relaxing moves the nearest atoms: 6 Ge by between 0.01 Å inwards and 0.11 Å outwards; 4 Mn by 0.07 Å inwards.", "A learned potential (PET-OMat) gave DFT its first guess, and found no other low minimum by pushing the atoms around this vacancy."]}, "run_times": {"this_property": ["The learned potential PET-OMat, relaxations of a supercell with a vacancy (103 atoms, 1 defect position): 33 s on 16 vCPUs (AMD EPYC).", "r²SCAN relaxation in a fixed cell, 2 runs (18 k-points, spin-polarised): 6.0 min (104 atoms, 4 steps) and 7.4 min (103 atoms, 5 steps) on 16 vCPUs (Intel Xeon).", "r²SCAN single point, 3 runs (spin-polarised): from 66 s (26 atoms, 576 k-points) to 28 min (103 atoms, 144 k-points) on 16 vCPUs (Intel Xeon), summing to 35 min.", "r²SCAN single point (26 atoms, 72 k-points, spin-polarised): 64 s on 4 vCPUs (Intel Xeon).", "Together these used 13 vCPU-hours.", "Its runs, timed or not, include those on the perfect crystal, but not any shared ones behind its element's energy."]}}